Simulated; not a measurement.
{"material": "amorphous HfAl₂O₅", "defect": "B in place of Al", "method": "These results are calculated by density functional theory, in the hybrid HSE06 unless a key names another functional. The film is modelled by 6 periodic cells, with no surface, which were chosen from 8 for a low energy and a wide gap. First the learned potential PET-MAD-S 1.6 quenched them from the melt at about 70 K/ps, with springs to keep hot anions from pairing. r²SCAN then aged each by keeping whichever of over 100 local disturbances lowered it, and r²SCAN+rVV10 relaxed it to zero stress. Plain r²SCAN then relaxed its atoms once more. Each site is a random Al atom of a cell. The film only relaxes about the defect, and isn't melted or annealed with it, so an impurity that was there during growth may be bonded otherwise. Our plane-wave PAW DFT code relaxed each charge at fixed volume and spin, first in r²SCAN (500 eV) from distorted starts and from the neighbouring charges' structures, and then in HSE06 (450 eV) from the best of those, at the k-point (¼, ¼, ¼), with Γ too for the band edges. Spin–orbit coupling and zero-point motion are left out. Charged cells have Kumagai and Oba's correction, and vertical levels that of Gake et al., both in our own code, with the film's dielectric constants from perturbation theory in r²SCAN, at Γ in one to three of its cells.", "known_error": "In our tests, mostly on vacancies, H and main-group guests in oxides and nitrides, a site's thermodynamic level in HSE06 moved by 0.05 eV in VASP at the same structures (root mean square), by 0.2 in a cell four times as large, and by 0.2 with 60% more starts, which moved a mean of six sites by 0.1. Most hardly moved, and a few by 1 eV or more. Those starts moved HSE06's vertical levels by 0.4 eV, and formation energies in both HSE06 and r²SCAN by 0.2, apart from two sites in Si₃N₄. Where we compared them, HSE06's gaps of such cells lay from about 1.5 eV under measured ones (SiO₂ and AlN) to about 1 over (Nb₂O₅), so whether a level near an edge is in a real film's gap isn't settled.", "check_against_measurements": "In HSE06, eleven vertical levels in amorphous oxides were 0.9 eV from measured absorption, photoemission and detrapping energies (root mean square), which misses our bar of 0.6, though an absorption also has the attraction that these leave out. The error in a change was 1.2 eV, against 2.1 for predicting none. HSE06's thermodynamic levels in two silicate glasses failed against redox potentials in melts: under 80% of pairs were in order, and changes were worse than predicting none. A melt compensates each charge and these cells don't, and the errors follow the defect's charge, by about 1 eV for each unit.", "definitions": "A level is the Fermi level at which two relaxed charges are equal in energy, whatever barrier lies between them. A vertical level keeps the atoms of its first charge, and has no attraction between electron and hole. Each method's edges are its own highest filled and lowest empty levels of the same cell with nothing added. They can be tail states, and they and the film's own traps can lie on the miscoordinated atoms that a fast quench leaves. U is the level at which a charge gains an electron less that at which it loses one. It is given only at sites where every carrier is on or beside the defect, and the spin on the B changes in both steps with no bond between anions made or broken, so its mean needn't be the difference of the mean levels. A carrier counts as spread if under about half of it lies in a sphere of 15 atoms' volume. So small a cell can't hold a shallow, hydrogen-like state. A state with no unpaired electron is spin-restricted. Each method has its own state of each charge, which is the lowest that it found, except that one with a spread carrier has to be 0.7 eV lower to count, and one with a carrier trapped elsewhere 0.5 eV. Charges that weren't tried can be lower, as the film itself can trap further carriers. A bond is any contact within 0.45 Å of the covalent radii's sum that no third atom bridges at over 80°. Formation energies have the Fermi level at the method's own valence edge, and exchange atoms with α-rhombohedral B and fcc Al. They leave out what the glass itself gained, where undoing the defect shows a gain. If the B held all the change, its formal valence would be the charge plus 3. An atom's spin or share is that in its Voronoi cell.", "charges_tried": ["+1", "0", "−1"], "site": "4 of 6", "place_angstrom": [3.0, 7.56, 7.32], "bonds_of_the_Al_that_was_there_in_r2scan": "O at 1.82, O at 1.83, O at 1.83, O at 1.86, O at 1.91 Å", "the_host_cells_atoms_by_number_of_bonds_in_r2scan": {"Al": {"4": 11, "5": 14, "6": 3}, "Hf": {"5": 1, "6": 5, "7": 7, "8": 1}, "O": {"3": 56, "4": 14}}, "structure_before_relaxing_made_from_the_r2scan_host": {"lattice_angstrom": [[10.934, -0.14, -0.253], [-0.141, 10.723, 0.307], [-0.256, 0.307, 10.741]], "positions_angstrom": {"Al1": [0.9, 2.64, 5.91], "Al2": [6.84, 1.38, 4.79], "Al3": [10.13, 5.94, 3.9], "Al4": [8.46, 6.09, 8.1], "Al5": [3.9, 10.09, 0.85], "Al6": [1.89, 6.0, 2.63], "Al7": [7.35, 5.9, 5.12], "Al8": [3.39, 3.3, 1.44], "Al9": [8.33, 7.01, 1.86], "Al10": [2.04, 9.38, 3.43], "Al11": [5.08, 3.22, 9.23], "Al12": [4.95, 5.26, 10.71], "Al13": [5.94, 6.22, 2.27], "Al14": [8.97, 0.22, 1.01], "Al15": [9.82, 8.04, 5.86], "Al16": [10.55, 1.04, 7.69], "Al17": [1.89, 9.73, 9.58], "Al18": [10.2, 8.96, 8.16], "Al19": [4.28, 7.53, 0.59], "Al20": [4.8, 0.83, 2.6], "Al21": [3.01, 4.69, 5.43], "Al22": [5.06, 3.91, 3.64], "Al23": [5.84, 6.25, 7.98], "Al24": [6.7, 0.94, -0.03], "Al25": [0.56, 5.75, 6.93], "Al26": [4.24, 2.04, 6.36], "Al27": [8.37, 3.32, 3.87], "Hf28": [4.0, 7.22, 4.4], "Hf29": [5.2, 9.39, 6.72], "Hf30": [0.33, 3.38, 2.32], "Hf31": [2.12, 2.41, 9.11], "Hf32": [7.44, 0.82, 7.65], "Hf33": [1.56, 6.05, 10.22], "Hf34": [10.25, 0.5, 3.95], "Hf35": [8.27, 3.82, 0.59], "Hf36": [10.69, 8.16, 0.79], "Hf37": [6.69, 8.68, 10.14], "Hf38": [0.94, 0.61, 0.81], "Hf39": [10.09, 3.58, 8.93], "Hf40": [7.44, 9.19, 4.22], "Hf41": [1.86, 10.45, 6.56], "O42": [3.47, 10.21, 2.67], "O43": [1.66, 6.58, 8.1], "O44": [9.22, 10.41, 8.23], "O45": [0.13, 1.85, 9.86], "O46": [1.21, 11.11, 8.51], "O47": [4.93, 4.64, 1.82], "O48": [6.63, 3.05, 3.89], "O49": [6.11, 0.31, 3.58], "O50": [8.25, 7.4, 5.01], "O51": [1.39, 4.44, 6.02], "O52": [7.1, 5.65, 6.84], "O53": [1.16, 10.37, 4.58], "O54": [1.91, 2.19, 1.54], "O55": [6.97, 10.4, 6.09], "O56": [7.01, 7.81, 2.64], "O57": [2.44, 1.8, 5.98], "O58": [3.19, 5.27, 3.77], "O59": [5.22, 0.73, 0.87], "O60": [6.11, 3.84, 10.69], "O61": [9.22, 3.45, 2.39], "O62": [10.06, 10.07, 0.39], "O63": [6.19, 1.78, 9.06], "O64": [8.75, 7.68, 0.3], "O65": [9.27, 7.61, 7.56], "O66": [0.29, 8.8, 9.83], "O67": [1.02, 6.71, 1.07], "O68": [3.43, 6.35, 10.47], "O69": [-0.01, 1.0, 6.14], "O70": [8.74, 4.92, 4.53], "O71": [2.76, 9.15, 8.17], "O72": [6.19, 1.91, 6.39], "O73": [0.29, 9.06, 6.97], "O74": [4.41, 7.23, 2.35], "O75": [7.53, 10.19, 0.2], "O76": [0.53, 2.8, 7.7], "O77": [6.3, 9.81, 8.47], "O78": [2.5, 0.6, 10.35], "O79": [4.18, 0.24, 6.24], "O80": [8.42, 4.79, 9.39], "O81": [3.49, 6.19, 6.14], "O82": [5.21, 9.02, 0.2], "O83": [3.61, 3.36, 10.44], "O84": [7.11, 7.07, 8.9], "O85": [5.04, 4.98, 8.83], "O86": [10.49, 1.15, 1.88], "O87": [10.36, 3.62, 0.23], "O88": [-0.1, 6.77, 5.61], "O89": [3.15, 8.67, 5.77], "O90": [0.32, 2.59, 4.22], "O91": [8.98, 2.14, 7.96], "O92": [8.61, 1.71, 4.59], "O93": [10.08, 5.15, 7.61], "O94": [7.62, 5.42, 1.79], "O95": [0.99, 9.52, 2.05], "O96": [8.11, 1.76, 0.65], "O97": [5.64, 8.34, 5.02], "O98": [4.2, 2.47, 2.83], "O99": [4.32, 3.54, 5.32], "O100": [2.15, 4.62, 1.44], "O101": [9.31, 9.54, 5.07], "O102": [4.77, 7.62, 7.74], "O103": [9.88, 7.18, 2.62], "O104": [5.92, 6.62, 0.36], "O105": [5.86, 5.68, 4.08], "O106": [2.15, 7.62, 3.52], "O107": [1.23, 4.25, 9.55], "O108": [3.85, 2.57, 8.04], "O109": [8.52, 10.3, 2.91], "O110": [0.46, 5.19, 3.32], "O111": [2.63, 8.92, 11.02], "B112": [3.0, 7.56, 7.32]}}, "gap_in_hse06_ev": 5.54, "gap_in_r2scan_ev": 4.41, "levels": [{"charges": "+1/0", "above_valence_edge_in_hse06_ev": 0.57, "below_conduction_edge_in_hse06_ev": 4.97, "above_valence_edge_in_r2scan_ev": -0.07, "notes_on_hse06": ["Here a carrier lies mainly on the film's atoms beyond the defect's first neighbours at charge +1, in a trap that the film has anyway or that the defect made."]}, {"charges": "0/−1", "above_valence_edge_in_hse06_ev": 5.19, "below_conduction_edge_in_hse06_ev": 0.34, "above_valence_edge_in_r2scan_ev": 4.28, "notes_on_hse06": ["Here a carrier lies mainly on the film's atoms beyond the defect's first neighbours at charge −1, in a trap that the film has anyway or that the defect made."]}], "states_in_hse06": [{"charge": "+1", "unpaired_electrons": 1, "carriers": "some trapped elsewhere in the film", "lowest_of_the_charges_tried_at_fermi_levels": "below 0.57 eV", "formation_energy_in_r2scan_ev": 2.25, "correction_included_in_hse06_ev": 0.08, "bonds_of_the_added_B": "O at 1.36, O at 1.37, O at 1.38 Å", "atoms_with_most_spin": [{"atom": "O47", "spin": 0.67, "from_the_added_atom_angstrom": 5.5, "bonds": "Al at 1.98, Al at 2.01, Al at 2.20, Al at 2.23 Å"}, {"atom": "O60", "spin": 0.28, "from_the_added_atom_angstrom": 5.5, "bonds": "Al at 1.81, Al at 2.00, Hf at 2.09 Å"}], "other_minima": [{"uncorrected_energy_over_this_in_hse06_ev": 0.08, "unpaired_electrons": 1}, {"uncorrected_energy_over_this_in_hse06_ev": 0.54, "unpaired_electrons": 1}], "unpaired_electrons_tried_in_either_method": [1], "starts": {"HSE06": 5, "r²SCAN": 11}, "largest_force_ev_per_angstrom": 0.026, "relaxed_positions_of_atoms_that_moved_over_0.15_angstrom": {"Al4": [8.02, 6.26, 8.16], "Al10": [2.13, 9.33, 3.59], "Al12": [4.98, 5.51, 10.45], "Al21": [3.23, 4.68, 5.47], "Al23": [5.37, 6.2, 7.52], "Al25": [0.9, 5.93, 7.0], "O43": [2.17, 6.76, 8.02], "O47": [4.99, 4.66, 1.6], "O51": [1.63, 4.54, 6.13], "O52": [6.97, 5.68, 6.75], "O60": [6.05, 4.07, 10.69], "O65": [9.12, 7.58, 7.62], "O71": [2.6, 9.1, 8.2], "O79": [4.1, 0.18, 6.41], "O80": [8.45, 4.89, 9.24], "O81": [4.2, 6.01, 6.08], "O83": [3.64, 3.15, 10.43], "O84": [6.62, 7.16, 8.71], "O85": [4.94, 4.98, 8.71], "O89": [3.14, 8.92, 5.26], "O93": [10.92, 5.47, 8.22], "O97": [5.72, 8.22, 5.11], "O99": [4.38, 3.4, 5.26], "O102": [4.39, 7.76, 7.75], "O105": [5.97, 5.57, 3.93], "O107": [1.39, 4.05, 9.75], "B112": [3.04, 7.83, 7.97]}}, {"charge": "0", "unpaired_electrons": 0, "lowest_of_the_charges_tried_at_fermi_levels": "above 0.57 eV and below 5.19 eV", "formation_energy_in_r2scan_ev": 2.17, "bonds_of_the_added_B": "O at 1.46, O at 1.47, O at 1.48, O at 1.51 Å", "unpaired_electrons_tried_in_either_method": [0], "starts": {"HSE06": 2, "r²SCAN": 11}, "largest_force_ev_per_angstrom": 0.034, "relaxed_positions_of_atoms_that_moved_over_0.15_angstrom": {"Al4": [8.07, 6.3, 8.16], "Al21": [3.31, 4.68, 5.56], "Al22": [5.16, 3.81, 3.57], "Al23": [5.39, 6.24, 7.66], "Al25": [0.92, 6.01, 6.89], "Hf33": [1.47, 6.25, 9.88], "Hf39": [10.24, 3.76, 8.9], "O43": [2.14, 6.92, 7.86], "O51": [1.66, 4.56, 6.14], "O58": [3.16, 5.4, 3.98], "O60": [6.16, 3.95, 10.59], "O65": [9.11, 7.65, 7.59], "O67": [1.0, 6.62, 0.94], "O79": [4.16, 0.16, 6.11], "O80": [8.53, 4.96, 9.25], "O81": [4.31, 5.96, 6.19], "O84": [6.69, 7.18, 8.76], "O89": [3.1, 8.42, 6.04], "O91": [9.05, 2.28, 7.94], "O93": [10.89, 5.55, 8.08], "O99": [4.39, 3.38, 5.22], "O100": [2.15, 4.5, 1.81], "O102": [4.47, 7.8, 7.88], "O107": [1.42, 4.28, 9.74], "B112": [3.06, 8.01, 7.49]}}, {"charge": "−1", "unpaired_electrons": 1, "carriers": "some trapped elsewhere in the film", "lowest_of_the_charges_tried_at_fermi_levels": "above 5.19 eV", "formation_energy_in_r2scan_ev": 6.45, "correction_included_in_hse06_ev": 0.2, "bonds_of_the_added_B": "O at 1.36, O at 1.38, O at 1.40 Å", "atoms_with_most_spin": [{"atom": "Hf33", "spin": 0.44, "from_the_added_atom_angstrom": 3.6, "bonds": "O at 1.96, O at 1.97, O at 2.02, O at 2.10, O at 2.77 Å"}, {"atom": "Hf36", "spin": 0.14, "from_the_added_atom_angstrom": 5.2, "bonds": "O at 2.03, O at 2.06, O at 2.09, O at 2.09, O at 2.15, O at 2.21 Å"}], "other_minima": [{"uncorrected_energy_over_this_in_hse06_ev": 0.08, "unpaired_electrons": 1}, {"uncorrected_energy_over_this_in_hse06_ev": 0.15, "unpaired_electrons": 1}, {"uncorrected_energy_over_this_in_hse06_ev": 0.43, "unpaired_electrons": 1}], "unpaired_electrons_tried_in_either_method": [1], "starts": {"HSE06": 4, "r²SCAN": 17}, "largest_force_ev_per_angstrom": 0.043, "relaxed_positions_of_atoms_that_moved_over_0.15_angstrom": {"Al4": [8.17, 6.23, 8.12], "Al6": [1.86, 6.03, 2.9], "Al21": [3.31, 4.7, 5.57], "Al23": [5.44, 6.21, 7.65], "Al25": [0.81, 5.86, 6.9], "Hf33": [1.41, 5.87, 10.62], "Hf39": [10.14, 3.71, 8.83], "O43": [2.07, 6.74, 7.83], "O48": [6.68, 2.93, 3.8], "O50": [8.39, 7.29, 4.92], "O51": [1.67, 4.48, 6.12], "O58": [3.19, 5.38, 3.95], "O62": [10.01, 10.02, 0.53], "O66": [0.24, 9.04, 9.86], "O67": [1.2, 6.81, 1.4], "O71": [2.58, 9.06, 8.19], "O79": [4.18, 0.23, 6.56], "O81": [4.31, 6.0, 6.16], "O84": [6.74, 7.15, 8.7], "O87": [10.43, 3.79, 0.19], "O89": [3.36, 8.93, 5.53], "O93": [10.36, 5.21, 7.57], "O97": [5.82, 8.18, 5.18], "O99": [4.42, 3.42, 5.25], "O100": [2.11, 4.56, 1.67], "O102": [4.37, 7.71, 7.9], "O105": [5.96, 5.57, 3.99], "O106": [2.17, 7.63, 3.71], "B112": [2.97, 7.76, 7.94]}}]}